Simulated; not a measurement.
{"formula": "K2Te", "space_group": "Fm-3m", "property": "an insulator's quasiparticle gap, as photoemission measures it", "method": {"name": "a repeat of G₀W₀, starting from the crystal as relaxed in r²SCAN+rVV10", "program": "VASP 6.6.1", "settings": {"start": "r²SCAN"}, "as_run": ["G₀W₀ was repeated only on a coarser k-mesh and with the smaller bases, with no estimate of the repeat's own error. The corrections for finer meshes and for the largest basis are our DFT code's in both results, and are unchecked."], "by_quantity": ["band gap, least direct gap: G₀W₀ from r²SCAN"], "the_first_calculation_in_general": "One step of many-body perturbation theory corrects a starting functional's band edges for screened exchange and correlation. Excitons, phonons and spin–orbit coupling, which usually lower absorption edges, are left out. Started from r²SCAN it averaged 0.1 eV above 24 simple solids' measured gaps, and started from HSE06 0.3, scattering by 0.2. From r²SCAN, shallow filled d levels left gaps too narrow, by 1.4 eV in CuCl and 0.5 in ZnO, probably partly because our basis is incomplete. Our DFT code calculates the quasiparticle levels. Our own scripts extrapolate them in plane waves and k-points, interpolate the corrections onto the crystal's denser bands, and for heavy atoms may estimate spin–orbit coupling from its effect in r²SCAN."}, "caution": "Some of these results are doubtful; see the notes after them.", "values": {"band_gap_by_G₀W₀_from_r²SCAN_in_eV": 4.02, "least_direct_gap_by_G₀W₀_from_r²SCAN_in_eV": 4.05, "excess_of_the_least_direct_gap_over_the_band_gap_by_G₀W₀_from_r²SCAN_in_eV": 0.03}, "structure": {"cell": {"a": 8.12}, "sites": [["K", "8c", 0.25, 0.25, 0.25], ["Te", "4a", 0, 0, 0]], "relaxed_in": "r²SCAN+rVV10", "starting_structure": "a measured one from the Crystallography Open Database"}, "notes_on_the_results": {"notes": ["VASP repeated G₀W₀ from r²SCAN on the ground state's structure, with its own PAW files, on 16 k-points. A band edge lies off that mesh, so the two codes are taken to differ there as they do on it. VASP also repeated the runs that extrapolate the basis, up to a cutoff of 260 eV in the screening, on a coarse mesh. The corrections for finer meshes and higher cutoffs are our DFT code's.", "Band gap by G₀W₀: 4.02 eV with VASP's runs in place of those of our DFT code, against 4.03 from our DFT code alone. The least direct gap is 4.05 eV, against 4.07.", "G₀W₀ was repeated only on a coarser k-mesh and with the smaller bases, with no estimate of the repeat's own error. The corrections for finer meshes and for the largest basis are our DFT code's in both results, and are unchecked."]}, "run_times": {"this_calculation": ["VASP, G₀W₀@r²SCAN quasiparticle energies with their ground state, 4 runs (3 atoms): from 66 s (4 k-points, 320 bands, 100 eV screening cutoff) to 4.3 min (4 k-points, 1,296 bands, 260 eV screening cutoff) on 16 vCPUs, summing to 11 min."]}}